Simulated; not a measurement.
{"formula": "CaAu2(SO4)4", "space_group": "C2/m", "property": "refractive index and optical absorption", "method": {"name": "r²SCAN by independent particles, moved to HSE06's gap, without excitons, local fields, phonons or spin–orbit coupling", "program": "dft", "known_error": "In our tests on 54 crystals with direct gaps over 1.2 eV, it missed the refractive index measured below the gap by 3% on average, while Abbe numbers were about a quarter too high, and absorption near the edge was often only half the measured."}, "notes": ["Local fields, which are strong in a molecule or a molecular ion, would lower the index most along its bonds, and can halve the birefringence. If p, d or f levels of Au form a band edge, spin–orbit coupling mixes them, which can brighten a weak or forbidden transition, though not one that parity forbids, and can shrink the spread between polarisations.", "If this gap lies between the filled and the empty d levels of Au, excitations within that shell can absorb light far below it.", "The onsets share the error of HSE06's gap. In our one test on a compound with trivalent Cu, Ag or Au, the mixed-valent AgO, HSE06's gap was a few tenths of an eV narrower than the measured one, though it often overstates other metals' gaps between d levels.", "Coordinates of k are in the reciprocal axes of the conventional cell.", "The remaining notes are on the crystal's structure and ground state.", "In our tests on compounds of Rh, Ir, Pd, Pt or Au with oxygen or a halogen, the gap in r²SCAN was typically 30 to 50% narrower than HSE06's, which may itself be too wide."], "caution": "Some of these results are doubtful; see the notes after them.", "structure": {"cell": {"a": 9.098, "b": 8.933, "c": 8.687, "beta": 110.86}, "sites": [["Ca", "2a", 0, 0, 0], ["Au", "2c", 0, 0, 0.5], ["Au", "2d", 0, 0.5, 0.5], ["S", "8j", 0.1634, 0.2493, 0.7411], ["O", "8j", 0.0168, 0.3479, 0.674], ["O", "8j", 0.1378, 0.1576, 0.8654], ["O", "8j", 0.1691, 0.1527, 0.5972], ["O", "8j", 0.1956, 0.1615, 0.2105]], "relaxed_in": "r²SCAN", "starting_structure": "a guess, made by putting other elements into another crystal's structure, and relaxing or resizing it with learned potentials"}, "values": {"refractive_index_at_long_wavelengths": 1.82, "electronic_permittivity": 3.33, "refractive_index_at_589_nm": 1.89, "refractive_index_at_589_nm_by_polarisation": {"at 21° from a": 1.69, "at 42° from c": 1.95, "along b": 2.02}, "birefringence_at_long_wavelengths": 0.267, "birefringence_at_589_nm": 0.33, "abbe_number": 16, "onset_of_direct_absorption_at_1_per_μm_eV": 3.79, "onset_above_band_gap_eV": 0.17, "onset_of_direct_absorption_at_10_per_μm_eV": 4.08, "direct_absorption_at_589_nm_per_μm": 0, "efficiency_of_an_ideal_solar_cell_0.5_μm_thick_by_direct_absorption_percent": 0.4}, "ground_state": {"method": "r²SCAN", "program": "dft", "energy_above_hull_meV_per_atom": 0, "magnetic_order": "none"}, "notes_on_the_results": {"notes": ["Every transition is moved up by 1.30 eV, which makes the least direct gap 3.65 eV, as in HSE06. The band gap in HSE06 is 3.62 eV, and without phonons nothing is absorbed between the two.", "The transition across r²SCAN's least direct gap, at the zone-boundary point k = (0, 0, 0.5), is forbidden or nearly so: its Kane energy 2|p|²/m is under 0.01 eV. The first transition at that point whose mean Kane energy is 1 eV or more lies 0.91 eV higher.", "Some polarisation reaches 1 per μm at 3.74 eV, and at 4.06 eV all of them do, a spread of 0.31 eV. The first polarisation lies at 47° from c and the last at 24° from a, 88° apart.", "Up to 11 eV, the mean ε₂, smoothed, has peaks of 8.5 at 4.5 eV, 1.6 at 5.8 eV and 1.1 at 7.4 eV.", "Spin–orbit coupling, which is left out, widens the least direct gap by 0.08 eV, and may move the onsets by as much.", "In hindsight, the test on AgO probably shows no error of HSE06's."]}, "run_times": {"this_property": ["HSE06 single point with band energies (23 atoms, 45 k-points, bands at 8 k-points): 55 s on 16 vCPUs (AMD EPYC).", "r²SCAN single point with independent-particle optics, 2 runs (23 atoms, 60 k-points): 27 s (1 k-point for the optics, 39 empty bands) and 8.9 min (76 empty bands) on 4 vCPUs (AMD EPYC).", "Together these used 52 vCPU-minutes."]}}